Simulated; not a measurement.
{"formula": "VSbS4", "space_group": "C2/m", "property": "Bader charges", "method": {"name": "r²SCAN+rVV10, with Bader's analysis of the density", "program": "our DFT code", "known_error": "In our tests on over 100 crystals, our DFT code's and VASP's mean charges of an element differed by 0.01 e in the median, and by about 0.3 e at most, in perchlorates, where our DFT code's match a calculation with all the electrons."}, "notes": ["Sites are numbered by element in the order of the structure's list, and are given only where an element's atoms differ by 0.05 e or more.", "A Bader charge is not an oxidation state: in a salt it's usually smaller, and in an alloy it also counts how the atoms share the space.", "Our own script averages the atoms' charges, and gives any maximum of the density on a bond between two like atoms of a non-metal or metalloid to those atoms.", "The values leave out spin–orbit coupling.", "The remaining notes are on the crystal's structure and ground state.", "Without a U, the gap in r²SCAN+rVV10 of a compound with moments on an open d shell can be several times too narrow.", "r²SCAN+rVV10 can choose the wrong magnetic order, or give one to a crystal that really has none."], "values": {"mean_charges_e": {"V": 1.59, "Sb": 1.64, "S": -0.81}, "charges_of_unlike_sites_e": {"S1": -0.78, "S2": -0.83}, "mean_basin_volumes_Å3": {"V": 9.5, "Sb": 15.2, "S": 25.5}}, "structure": {"cell": {"a": 13.086, "b": 3.503, "c": 6.252, "beta": 117.8}, "sites": [["V", "2a", 0, 0, 0], ["Sb", "2d", 0, 0.5, 0.5], ["S", "4i", 0.1236, 0, 0.8055], ["S", "4i", 0.3832, 0, 0.7258]], "relaxed_in": "r²SCAN+rVV10", "starting_structure": "a calculated one from the Alexandria database"}, "ground_state": {"method": "r²SCAN+rVV10", "program": "our DFT code", "energy_above_hull_meV_per_atom": 23, "magnetic_order": "antiferromagnetic"}, "run_times": {"this_property": ["Our DFT code, r²SCAN+rVV10 single point with Bader charges (12 atoms, 180 k-points, spin-polarised): 41 s on 16 vCPUs (AMD EPYC)."]}}